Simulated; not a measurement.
{"formula": "BeCN2", "space_group": "I-42d", "property": "point defect", "of": {"defect": "P on N's site"}, "method": {"name": "HSE06 supercell at one k-point, with the atoms held where r²SCAN left them after a search in PBEsol, and corrected for its size", "program": "VASP 6.6.1, with our DFT code for the band gap and the permittivities, and pydefect 0.10.1 for the correction", "known_error": "This sort of defect wasn't checked systematically, but donors' levels deeper than 0.1 eV were 0.3 eV from measured ones on average, and anion vacancies' 0.5 eV."}, "notes": ["Charges from +4 to −4 were calculated, in a supercell of 128 atoms whose images lie 10.9 Å apart. There, at one mean-value k-point, away from Γ, VASP relaxed 26 defect structures with PBEsol, and then, with r²SCAN, the best at each charge that the defect held. A relaxation stops, often at its first step in the second functional, once it is predicted to gain under 4 meV more in the first or 8 meV in the second, and that gain is counted. One that runs out of steps may have up to 50 meV left. The size correction (after Kumagai and Oba) uses a static permittivity of 5.3 to 9.0 by axis.", "No charge more positive than +4 was calculated, though it may reach one, so a level may be missing. An electron that might trap itself beside it wasn't sought. Only the nearest neighbours are listed, so longer bonds may be left out.", "The remaining notes are on the crystal's structure and ground state.", "The gap in r²SCAN is typically 20 to 30% too narrow, by our tests."], "caution": "Some of these results are doubtful; see the notes after them.", "structure": {"cell": {"a": 7.723, "c": 5.052}, "sites": [["Be", "8d", 0.0525, 0.25, 0.125], ["C", "8d", 0.5625, 0.25, 0.125], ["N", "16e", 0.0708, 0.6977, 0.3977]], "relaxed_in": "r²SCAN", "starting_structure": "a guess, made by putting other elements into another crystal's structure, and relaxing or resizing it with learned potentials"}, "values": {"host_band_gap_eV": 5.8, "stable_charges": null, "transition_levels": [{"charges": "+4/+2", "above_valence_band_eV": 0.7, "below_conduction_band_eV": 5.1}, {"charges": "+2/+1", "above_valence_band_eV": 1.01, "below_conduction_band_eV": 4.79}, {"charges": "+1/0", "above_valence_band_eV": 1.43, "below_conduction_band_eV": 4.37}, {"charges": "0/-2", "above_valence_band_eV": 3.99, "below_conduction_band_eV": 1.82}, {"charges": "-2/-4", "above_valence_band_eV": null, "below_conduction_band_eV": null}]}, "ground_state": {"method": "r²SCAN", "program": "our DFT code", "energy_above_hull_meV_per_atom": 61, "magnetic_order": "none"}, "notes_on_the_results": {"notes": ["VASP then ran HSE06 on nine of the defect's structures and on the perfect cell, with the atoms held. Those are the states that were stable in r²SCAN or might become so, and the hybrid hasn't tested any other charge. The valence-band top is the perfect cell's highest level, moved by r²SCAN's step from its k-point to the true top, and the gap of 5.8 eV is HSE06's by our DFT code.", "The study in r²SCAN has these doubts. At a charge of −4, but for the move of the conduction-band bottom to HSE06's, electrons are bound hardly more deeply than in the perfect crystal, if at all, and may lie on the host. So that charge isn't counted. Whether a charge more negative than −2 is stable isn't known, since that turns on an energy that this method can't give. The hybrid ran only on its structures, so a level beside a charge of −4 isn't settled here either.", "As the Fermi level rises through the gap, the defect's charge seems to go from +4 to +2, then +1, then 0, then −2, then −4. (+4/+2) lies 0.70 eV above the valence-band top and 5.10 eV below the conduction-band bottom. It takes more than one electron at once (negative U), and there the charge +3 lies 0.24 eV higher. (+2/+1) lies 1.01 eV above the valence-band top and 4.79 eV below the conduction-band bottom. (+1/0) lies 1.43 eV above the valence-band top and 4.37 eV below the conduction-band bottom. (0/−2) lies 3.99 eV above the valence-band top and 1.82 eV below the conduction-band bottom. It takes more than one electron at once (negative U), and there the charge −1 lies 0.34 eV higher. (−2/−4) isn't settled, and came out 4.93 eV above the valence-band top and 0.88 eV below the conduction-band bottom. It takes more than one electron at once (negative U), and there the charge −3 lies 1.02 eV higher.", "Counting from the valence-band top, the study from r²SCAN's energies, in the same gap, has (+4/+2) at 0.65 eV; (+2/+1) at 0.85 eV; (+1/0) at 1.47 eV; (0/−2) at 4.09 eV; (−2/−4) at 4.97 eV. Not all of that study's levels are settled.", "At a charge of 0, it has 1 C at 1.58 Å and 2 Be at 2.10 Å, where N had 1 C at 1.22 Å and 2 Be at 1.72 to 1.78 Å. At a charge of +1, with one unpaired electron and 73% of the atoms' spin on one P and one N, it has 1 C at 1.65 Å and 2 Be at 2.12 to 2.16 Å, where N had 1 C at 1.22 Å and 2 Be at 1.72 to 1.78 Å. At a charge of −2, it has 1 C at 1.74 Å and 2 Be at 2.10 Å, where N had 1 C at 1.22 Å and 2 Be at 1.72 to 1.78 Å, and lies 0.5 Å off the site, and one Be atom has moved 1.0 Å off its site. At a charge of +2, it has 1 C at 1.67 Å and 1 N at 1.86 Å, where N had 1 C at 1.22 Å, and lies 0.5 Å off the site, and 2 Be atoms have moved 0.8 to 1.1 Å away from the defect's site. At a charge of −4, it has 1 C at 1.75 Å and 3 Be at 2.12 to 2.15 Å, where N had 1 C at 1.22 Å and 2 Be at 1.72 to 1.78 Å, and lies 0.5 Å off the site, and one Be atom has moved 1.1 Å off its site.", "At a charge of +2, HSE06 leaves a force of 1.2 eV/Å, net of any in the perfect cell, on an atom, so that state might gain up to some tenths of an eV by relaxing.", "In the study in r²SCAN, the last hole at a charge of +4 is bound hardly more deeply, if at all, than one that traps itself in the perfect crystal, which gains 0.51 eV with its self-interaction avoided. So it may belong or pass to the host, and that charge may not be stable. HSE06 often makes so wide a gap too narrow, by a few tenths of an eV or, in the widest, by over 2 eV, so levels may lie further from one edge or both than is given, and one just inside the true gap may be missed.", "The remaining notes are on the crystal's structure and ground state.", "The crystal lies 61 meV per atom above another structure of this formula, one from our own calculations in space group Cmc2_1."]}, "run_times": {"this_property": ["Our DFT code, r²SCAN single point (16 atoms, 81 k-points): 6 s on 4 vCPUs (AMD EPYC).", "Our DFT code, HSE06 single point with band energies (16 atoms, 45 k-points, bands at 3 k-points): 34 s on 16 vCPUs (AMD EPYC).", "Our DFT code, r²SCAN single point with band energies (16 atoms, 6×6×6 k-mesh, bands at 4 k-points): 9 s on 4 vCPUs (AMD EPYC).", "Our DFT code, r²SCAN DFPT Γ-point phonons, permittivity and Born charges with their ground state (16 atoms, 81 k-points, further k-points of its own for the field's response): 21 s on 16 vCPUs (AMD EPYC).", "pydefect, finite-size charge corrections, 39 runs: 2 to 4 s each on 4 vCPUs (AMD EPYC), summing to 1.8 min.", "Its runs, timed or not, include those on the perfect crystal, and the semilocal search for the defect's structures."]}}